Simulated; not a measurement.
{"formula": "C14H14ClNO6", "space_group": "P-1", "property": "relaxed structure and formation energy", "method": {"name": "r²SCAN+rVV10", "program": "dft", "known_error": "On molecular and organic crystals with hydrogen in our tests, none with a Hubbard U, it put 14 formation energies 0.1 eV per atom below their measured enthalpies, and made volumes 5% too small, on average. Its competing phases and elements may have used any of our builds. Put on one zero, their energies agreed within 0.13 meV per atom in nine of ten, but about one magnetic run in fifty ended in another state."}, "notes": ["A learned potential took the relaxation's first steps, and DFT finished it. No distortion of lower symmetry was looked for, except any that an order of spins or orbitals brings, so the crystal may be unstable against one.", "The hull is built from a list of measured and predicted phases of these elements, in the same method. Most of those were relaxed by a learned potential and then loosely by DFT, which in a few left the potential's cell as it was.", "The formation energy leaves out zero-point energy, which matters with so much hydrogen, and in our tests those of compounds rich in N–H bonds lay 0.06 to 0.19 eV per atom below their measured enthalpies.", "The cohesive energy is relative to free atoms, and not to free molecules.", "An organic compound can lie far above the hull and still keep, since its bonds change only over high barriers.", "The groups are judged by their atoms' distances, and leave out bonds to metals.", "A label such as C1 counts that element's sites, in the structure's order.", "The formation energy is relative to graphite, H₂ molecules, O₂ molecules, N₂ molecules and Cl₂ molecules.", "Our list of phases has no other structure of this formula, so none was compared.", "In a crystal of molecules, the gap in r²SCAN+rVV10 was typically 35 to 45% narrower than by G₀W₀ in our tests."], "structure": {"cell": {"a": 5.487, "b": 8.973, "c": 14.724, "alpha": 74.04, "beta": 82.18, "gamma": 72.84}, "sites": [["C", "2i", 0.0287, 0.2595, 0.2363], ["C", "2i", 0.0832, 0.6637, 0.0882], ["C", "2i", 0.1899, 0.1728, 0.0308], ["C", "2i", 0.1991, 0.8089, 0.4432], ["C", "2i", 0.2405, 0.0209, 0.1097], ["C", "2i", 0.2737, 0.1363, 0.249], ["C", "2i", 0.2886, 0.8354, 0.5196], ["C", "2i", 0.2986, 0.3382, 0.5123], ["C", "2i", 0.3393, 0.6188, 0.8519], ["C", "2i", 0.3604, 0.7079, 0.3909], ["C", "2i", 0.3726, 0.0331, 0.1892], ["C", "2i", 0.3867, 0.3663, 0.588], ["C", "2i", 0.4375, 0.1249, 0.3236], ["C", "2i", 0.4577, 0.2385, 0.4577], ["H", "2i", 0.0029, 0.8644, 0.4246], ["H", "2i", 0.0644, 0.3338, 0.8542], ["H", "2i", 0.0611, 0.9904, 0.135], ["H", "2i", 0.1076, 0.5585, 0.0608], ["H", "2i", 0.1015, 0.393, 0.4946], ["H", "2i", 0.1619, 0.9104, 0.5618], ["H", "2i", 0.1697, 0.3004, 0.3651], ["H", "2i", 0.2633, 0.6633, 0.1111], ["H", "2i", 0.2637, 0.445, 0.6296], ["H", "2i", 0.2942, 0.5055, 0.8871], ["H", "2i", 0.3324, 0.0481, 0.742], ["H", "2i", 0.3661, 0.9236, 0.0804], ["H", "2i", 0.4343, 0.6558, 0.8987], ["H", "2i", 0.4558, 0.6063, 0.787], ["O", "2i", 0.0166, 0.8084, 0.0135], ["O", "2i", 0.052, 0.6365, 0.7191], ["O", "2i", 0.1064, 0.7461, 0.831], ["O", "2i", 0.3245, 0.2646, 0.0087], ["O", "2i", 0.3445, 0.9742, 0.6682], ["O", "2i", 0.3996, 0.0667, 0.8007], ["N", "2i", 0.3459, 0.2234, 0.382], ["Cl", "2i", 0.2384, 0.6703, 0.299]], "relaxed_in": "r²SCAN+rVV10", "before_relaxation": {"source": "a measured one from the Crystallography Open Database", "space_group": "P-1", "cell": {"a": 5.685, "b": 9.028, "c": 14.874, "alpha": 74.92, "beta": 83.54, "gamma": 71.81}, "sites": [["C", "2i", 0.0306, 0.2628, 0.2379], ["C", "2i", 0.0708, 0.6655, 0.0885], ["C", "2i", 0.1905, 0.1743, 0.0338], ["C", "2i", 0.1947, 0.8058, 0.4468], ["C", "2i", 0.2399, 0.0235, 0.1117], ["C", "2i", 0.2726, 0.139, 0.2507], ["C", "2i", 0.2884, 0.8305, 0.5223], ["C", "2i", 0.309, 0.337, 0.5148], ["C", "2i", 0.3356, 0.6195, 0.8484], ["C", "2i", 0.3493, 0.7088, 0.3924], ["C", "2i", 0.3694, 0.0352, 0.1916], ["C", "2i", 0.4018, 0.3631, 0.5897], ["C", "2i", 0.4329, 0.1283, 0.3251], ["C", "2i", 0.4616, 0.2411, 0.4582], ["H", "2i", 0.02, 0.8551, 0.432], ["H", "2i", 0.059, 0.328, 0.8616], ["H", "2i", 0.085, 0.999, 0.1324], ["H", "2i", 0.096, 0.569, 0.0644], ["H", "2i", 0.136, 0.3836, 0.4997], ["H", "2i", 0.179, 0.8954, 0.5607], ["H", "2i", 0.197, 0.297, 0.3683], ["H", "2i", 0.225, 0.6654, 0.1114], ["H", "2i", 0.294, 0.432, 0.6282], ["H", "2i", 0.305, 0.519, 0.8801], ["H", "2i", 0.348, 0.048, 0.742], ["H", "2i", 0.353, 0.936, 0.0878], ["H", "2i", 0.418, 0.6563, 0.8875], ["H", "2i", 0.436, 0.607, 0.7914], ["O", "2i", 0.0072, 0.8078, 0.013], ["O", "2i", 0.0482, 0.6336, 0.718], ["O", "2i", 0.1018, 0.7447, 0.8284], ["O", "2i", 0.3169, 0.2645, 0.0148], ["O", "2i", 0.3543, 0.9726, 0.6657], ["O", "2i", 0.409, 0.0669, 0.7976], ["N", "2i", 0.3465, 0.2278, 0.3826], ["Cl", "2i", 0.2228, 0.674, 0.3013]]}}, "values": {"formation_energy_eV_per_atom": -0.383, "energy_above_hull_meV_per_atom": 237, "cohesive_energy_eV_per_atom": 4.93, "band_gap_eV": 3.05, "gap_is_direct": false, "least_direct_gap_eV": 3.07, "density_g_per_cm3": 1.64, "volume_Å3_per_atom": 9.23, "magnetic_order": "none", "covalent_groups_of_non_metals_per_formula_unit": {"C14H14ClNO6": 1}, "dimensions_of_bonding": 0, "is_polar": false, "nearest_neighbours_Å": {"H–N": 1.03, "H–O": 1.06, "C–H": 1.08, "C–O": 1.21, "C–C": 1.38, "C–Cl": 1.74}, "neighbours": {"C1 and C3": "2 O at 1.21 to 1.34 Å and 1 C at 1.46 to 1.51 Å", "C2 and C9": "3 H at 1.09 Å and 1 O at 1.44 Å", "C4, C7, C8 and C12": "1 H at 1.08 Å and 2 C at 1.38 to 1.40 Å (C–C–C 118 to 122°)", "C5": "2 H at 1.09 Å (108° apart) and 2 C at 1.50 and 1.51 Å (C–C–C 113°)", "C6": "3 C (1 at 1.40, 1 at 1.46 and 1 at 1.48 Å)", "C10": "2 C at 1.39 Å (121° apart) and 1 Cl at 1.74 Å", "C11": "1 O at 1.30 Å and 2 C at 1.40 and 1.50 Å", "C13": "1 O at 1.26 Å, 1 N at 1.35 Å and 1 C at 1.48 Å", "C14": "2 C at 1.40 Å and 1 N at 1.40 Å", "H1, H2, H3, H4, H5, H6, H8, H9, H10, H12, H13 and H14": "1 C at 1.08 to 1.09 Å", "H7": "1 N at 1.03 Å, facing 1 O at 1.72 Å (N–H···O 142°)", "H11": "2 O at 1.06 and 1.41 Å (155° apart)", "O1 and O3": "2 C at 1.33 to 1.44 Å (115 to 117° apart)", "O2 and O4": "1 C at 1.21 to 1.23 Å", "O5": "1 C at 1.26 Å and 1 H at 1.41 Å", "O6": "1 H at 1.06 Å and 1 C at 1.30 Å", "N": "1 H at 1.03 Å and 2 C at 1.35 and 1.40 Å (C–N–C 130°)", "Cl": "1 C at 1.74 Å"}, "lowest_mixture_of_other_formulas": [{"formula": "H2O", "space_group": "R-3", "share_of_atoms": 0.417, "formation_energy_eV_per_atom": -1.067, "structure_is_from": "the Materials Project"}, {"formula": "C", "share_of_atoms": 0.375}, {"formula": "NH4Cl", "space_group": "P-43m", "share_of_atoms": 0.167, "formation_energy_eV_per_atom": -0.706, "structure_is_from": "the Materials Project"}, {"formula": "CO2", "space_group": "Pa-3", "share_of_atoms": 0.042, "formation_energy_eV_per_atom": -1.384, "structure_is_from": "the Materials Project"}], "energy_above_that_mixture_meV_per_atom": 237}, "measured": ["Measured at 100 K: a = 5.685 Å, b = 9.028 Å, c = 14.874 Å, α = 74.92°, β = 83.54° and γ = 71.81° (Acta Crystallographica, Section B, 2006; COD 2100617). The relaxed volume is 5.0% smaller. In the measured cell, the relaxed fractional coordinates put every atom but H within 0.10 Å of its measured place, and every H within 0.22 Å. A measured place of H is often rough, above all where it was found with X-rays, which hardly see H and put it too near the atom that it is bonded to."], "notes_on_the_results": {"notes": ["Its volume ends 5% smaller than in the measured structure from which it began. The calculation leaves out thermal and zero-point expansion.", "The strongest bonds, judged by their lengths, form separate C₁₄H₁₄O₆NCl groups, and the shortest contact between those is H–H at 1.95 Å. Between atoms other than H it is O–O at 3.11 Å.", "No moments survive from a start with parallel spins.", "The band gap is indirect, from the zone-boundary point k = (0.5, 0, 0.5) to the zone-boundary point k = (0.5, 0.5, 0.5). The least direct gap lies at the zone-boundary point k = (0.5, 0.5, 0.5). Here k is in the reciprocal axes of the conventional cell."]}, "run_times": {"relaxation_and_ground_state": ["The learned potential PET-MAD, first guess at the structure, which DFT may not use (72 atoms): 51 s on 4 vCPUs (AMD EPYC).", "r²SCAN+rVV10 single point (72 atoms, 18 k-points, spin-polarised): 16 s on 16 vCPUs (AMD EPYC).", "r²SCAN+rVV10 relaxation, 3 runs (72 atoms): from 34 s (24 k-points, 2 steps) to 79 s (18 k-points, 15 steps) on 16 vCPUs (Intel Xeon), summing to 3.1 min.", "r²SCAN+rVV10 single point with band energies, 2 runs (72 atoms, 24 k-points): 25 s (bands at 14 k-points) and 38 s (bands at 52 k-points) on 16 vCPUs (Intel Xeon).", "Together these used 74 vCPU-minutes."]}}